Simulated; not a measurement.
{"formula": "Ca4CeTh3As8", "space_group": "R-3m", "property": "electric field gradients and quadrupole couplings", "method": {"name": "r²SCAN+rVV10", "program": "dft", "known_error": "In our tests on 74 crystals, 83 quadrupole couplings of various elements lay typically 10% from the measured ones, and within 25% four times in five, though small ones can be far off."}, "notes": ["The gradients are for atoms at rest. Vzz is the tensor's principal value of largest size. A coupling is the size of eQVzz/h, for the isotope's tabulated quadrupole moment Q (Stone, IAEA, INDC(NDS)-0833, 2021). A site's number counts its element's sites in the structure's order.", "Spin–orbit coupling is left out, which can move the gradients at and beside Ce and Th. In our tests it moved some heavy elements' by next to nothing, and Bi's in Bi₂Se₃ by over half.", "We haven't compared a gradient at Th with measurement, so the known error doesn't cover it.", "The remaining notes are on the crystal's structure and ground state.", "r²SCAN leaves the 4f electron of trivalent Ce at the Fermi level, which can make an insulator a metal. A partly filled 4f shell has several states in r²SCAN, and a calculation can end in one that is up to 0.1 eV per atom above the lowest.", "With spin–orbit coupling a gap in r²SCAN+rVV10 is usually too narrow, so it needn't be nearer the real one than the gap without."], "caution": "The crystal's structure or ground state is in some doubt; see the notes after the results.", "values": {"sites": {"Ca1": {"Vzz_1e21_V_per_m2": -0.34, "asymmetry": 0.0, "isotope": "43Ca", "quadrupole_coupling_size_MHz": 0.331, "highest_NQR_line_MHz": 0.071}, "Ca2": {"Vzz_1e21_V_per_m2": -0.32, "asymmetry": 0.33, "isotope": "43Ca", "quadrupole_coupling_size_MHz": 0.318, "highest_NQR_line_MHz": 0.067}, "Ce": {"Vzz_1e21_V_per_m2": null}, "Th": {"Vzz_1e21_V_per_m2": 7.05, "asymmetry": 0.07, "isotope": "229Th", "quadrupole_coupling_size_MHz": 530, "highest_NQR_line_MHz": 159}, "As1": {"Vzz_1e21_V_per_m2": 1.19, "asymmetry": 0.0, "Vzz_axis": "along c", "isotope": "75As", "quadrupole_coupling_size_MHz": 8.93, "highest_NQR_line_MHz": 4.47}, "As2": {"Vzz_1e21_V_per_m2": 2.23, "asymmetry": 0.35, "Vzz_axis": "at 21° to its shortest bond (to Ce)", "isotope": "75As", "quadrupole_coupling_size_MHz": 16.8, "highest_NQR_line_MHz": 8.56}}}, "structure": {"cell": {"a": 8.534, "c": 20.552}, "sites": [["Ca", "3a", 0, 0, 0], ["Ca", "9e", 0.5, 0, 0], ["Ce", "3b", 0, 0, 0.5], ["Th", "9d", 0.5, 0, 0.5], ["As", "6c", 0, 0, 0.2474], ["As", "18h", 0.1649, 0.8351, 0.5798]], "relaxed_in": "r²SCAN+rVV10", "starting_structure": "a calculated one from the Alexandria database"}, "ground_state": {"method": "r²SCAN+rVV10", "program": "dft", "energy_above_hull_meV_per_atom": 1, "magnetic_order": "none"}, "notes_on_the_results": {"notes": ["In 10²¹ V/m², Vzz comes out as +3.61 (asymmetry 0.00) at Ce. That isn't given as a value, since the f shell may be partly filled, and this calculation can't be relied on for which of its orbitals are filled.", "By Löwdin's projections, As1's p orbital along the axis of Vzz holds 1.34 electrons, and the two across it 1.35 each on average; As2's p orbital along the axis of Vzz holds 1.32 electrons, and the two across it 1.35 each on average. These counts move charge from anions to cations, so they compare only between sites with like neighbours, and to about 0.03 electron. In our tests an imbalance of under 0.2 electron followed the gradient poorly.", "The remaining notes are on the crystal's structure and ground state.", "At its size, the gap in r²SCAN+rVV10 is typically 20 to 40% too narrow, by our tests, and can be under half the real one.", "Its Ce comes out tetravalent, with no moment, which is doubtful in a compound without N, O, F or Cl: in our tests Ce was trivalent in all 30 such compounds that had a gap and a measured structure, though most of their formulas ask for that. So the real crystal, if it exists, may have moments on Ce, and then a narrower gap or none, whatever the method's usual error."]}, "run_times": {"this_property": ["r²SCAN+rVV10 single point with electric field gradients (16 atoms, 108 k-points): 67 s on 4 vCPUs (Intel Xeon).", "r²SCAN+rVV10 single point (16 atoms, 108 k-points): 1.7 min on 4 vCPUs (Intel Xeon).", "Together these used 11 vCPU-minutes."]}}